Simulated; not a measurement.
{"formula": "Nd10OSe14", "space_group": "I4_1/acd", "property": "the band gap in LAK, TASK, mTASK or HLE17, semilocal stand-ins for a hybrid", "method": {"name": "a meta-GGA made for gaps, starting from the crystal as relaxed in r²SCAN+rVV10", "program": "VASP 6.6.1", "settings": {"functional": "TASK"}, "run_in": "TASK", "in_general": "Each meta-GGA is self-consistent on the ground state's structure and magnetic order, without spin–orbit coupling. Against measured gaps, our mean signed errors for s–p semiconductors and for insulators over 4.5 eV were: TASK +0.1 and −0.5 eV, mTASK +0.4 and +0.5, LAK −0.2 and −2.4, HLE17 −0.3 and −1.7, and r²SCAN −0.6 and −2.5. All were low for oxides with empty d shells, and TASK averaged −0.7 in oxides and fluorides. VASP gives the levels, and our own scripts find the band edges. Any check in GPAW calls Libxc through a wrapper of our own for LAK and HLE17, and makes some of its PAW files afresh.", "caveats": ["Our PAW files hold the 4f electrons of Nd in the core, as those of a trivalent ion, so its 4f moments and levels are left out unless a method treats that shell by name."]}, "structure": {"origin_choice": 2, "cell": {"a": 15.652, "c": 20.69}, "sites": [["Nd", "16f", 0.1336, 0.3836, 0.125], ["Nd", "32g", 0.0048, 0.1209, 0.8097], ["Nd", "32g", 0.1298, 0.0271, 0.0474], ["O", "8a", 0, 0.25, 0.375], ["Se", "16e", 0.3541, 0, 0.25], ["Se", "32g", 0.0225, 0.1185, 0.5024], ["Se", "32g", 0.0386, 0.0705, 0.1717], ["Se", "32g", 0.1566, 0.0713, 0.9071]], "relaxed_in": "r²SCAN+rVV10", "starting_structure": "a measured one from the Crystallography Open Database"}, "values": {"band_gap_in_TASK_in_eV": 2.37, "excess_of_the_least_direct_gap_over_the_band_gap_in_TASK_in_eV": 0.03}, "notes_on_the_results": {"notes": ["Band gap in TASK, by VASP, on the structure that r²SCAN+rVV10 gave: 2.37 eV, indirect, from Γ to a point near k = (0, 0, 0.33). At their nearest, the two edges' k-points lie 0.10 Å⁻¹ apart. The least direct gap is 2.40 eV, at Γ. Here k is in the reciprocal axes of the conventional cell.", "Band gap in r²SCAN+rVV10 itself, by our DFT code in the ground state: 1.72 eV, indirect, from Γ to a point near k = (0, 0, 0.33)."]}, "run_times": {"this_calculation": ["VASP, TASK ground state and band-edge search (100 atoms, 4 k-points): 5.2 h on 60 vCPUs (AMD EPYC)."]}}